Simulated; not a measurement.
{"formula": "NiTiAsO6", "space_group": "P-31c", "property": "band gap", "method": {"name": "HSE06, without phonons or spin–orbit coupling", "program": "dft", "known_error": "In our tests on 44 magnetic insulators of 3d metals, HSE06 missed the measured gap, mostly an edge of absorption, by 0.7 eV on average, and was usually too wide."}, "notes": ["Whether the gap is direct is judged in the zone of the magnetic cell, which is twice as large as the crystal's primitive cell and folds its bands.", "HSE06 can hold up moments and open a false gap in a compound that is really a metal, as many with one d electron or a mixed valence are.", "The remaining notes are on the crystal's structure and ground state.", "r²SCAN+U can choose the wrong magnetic order, or give one to a crystal that really has none."], "caution": "The crystal's structure or ground state is in some doubt; see the notes after the results.", "structure": {"cell": {"a": 4.959, "c": 8.515}, "sites": [["Ni", "2b", 0, 0, 0], ["Ti", "2c", "1/3", "2/3", 0.25], ["As", "2d", "2/3", "1/3", 0.25], ["O", "12i", 0.0194, 0.3619, 0.6326]], "relaxed_in": "r²SCAN+U (U = 2.4 eV on Ni and 1.4 eV on Ti)", "starting_structure": "a calculated one from the Alexandria database"}, "values": {"band_gap_eV": 0.75, "gap_type": "indirect", "least_direct_gap_eV": 0.8, "sizes_of_the_largest_moments_within_atomic_spheres_μB": {"Ni": 1.78, "O": 0.4}}, "ground_state": {"method": "r²SCAN+U", "program": "dft", "energy_above_hull_meV_per_atom": 169, "band_gap_eV": 0.16, "magnetic_order": "antiferromagnetic", "kind_of_order_is_decided_in_this_method": false}, "notes_on_the_results": {"notes": ["The remaining notes are on the crystal's structure and ground state.", "The magnetic order is undecided, since the runs disagree on how the lowest states rank.", "In its magnetic order, a distortion strains the crystal by up to 2.2% and shifts atoms by up to 0.07 Å, which is averaged out in the structure that is given."]}, "run_times": {"this_property": ["HSE06 single point with band energies, 3 runs (36 atoms, 24 k-points, spin-polarised): from 2.0 min to 2.6 min (both of those: bands at 7 k-points) on 16 vCPUs (AMD EPYC), summing to 7.1 min.", "PBEsol+U single point, 2 runs (36 atoms, 12 k-points, spin-polarised): 15 to 20 s each on 4 vCPUs (AMD EPYC).", "PBEsol+U search for the lowest filling of the orbitals (36 atoms, 12 k-points, spin-polarised, light settings): 40 s on 4 vCPUs (AMD EPYC).", "Together these used 2.0 vCPU-hours."]}}